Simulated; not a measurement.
{"formula": "Y3Al5O12", "space_group": "Ia-3d", "property": "the electronic permittivity and Born charges in a chosen functional, on the same structure", "method": {"name": "the electrons' response, starting from the crystal as relaxed in r²SCAN", "program": "our DFT code", "settings": {"functional": "pbesol"}, "run_in": "PBEsol", "as_run": ["Our DFT code calculated the response to a field by perturbation theory in PBEsol, on the structure from r²SCAN."], "by_quantity": ["birefringence: PBEsol, on the structure from r²SCAN, of the electrons alone, at long wavelengths; in size", "electronic permittivity: PBEsol, on the structure from r²SCAN", "refractive index: PBEsol, on the structure from r²SCAN, of the electrons alone, at long wavelengths"], "in_general": "Perturbation theory in the chosen functional, with no U, gives the electrons' response to a uniform field, with local fields and exchange and correlation. The structure and magnetic order stay the ground state's, so a difference between functionals is the electrons' alone. Against about 20 crystals' measurements, the mean permittivity in PBEsol was typically 10% high, in r²SCAN 4% high and in HSE06 2% off, more at narrow gaps. Our DFT code, or in a repeat VASP, gives the permittivity and the Born charges, and our own scripts impose the crystal's symmetry and the charges' sum rule, and take square roots for the indices."}, "notes": ["Our DFT code calculated the response to a field by perturbation theory in PBEsol, on the structure from r²SCAN."], "values": {"electronic_permittivity_in_PBEsol": 3.67, "refractive_index_in_PBEsol": 1.916, "birefringence_in_PBEsol": 0}, "structure": {"cell": {"a": 12.01}, "sites": [["Y", "24c", 0.125, 0, 0.25], ["Al", "16a", 0, 0, 0], ["Al", "24d", 0.375, 0, 0.25], ["O", "96h", 0.0307, 0.0504, 0.6489]], "relaxed_in": "r²SCAN", "starting_structure": "a measured one from the Crystallography Open Database"}, "notes_on_the_results": {"notes": ["Electronic permittivity ε∞, with the ions held: 3.67. Well below the gap and above the vibrations, the mean gives a refractive index of 1.916.", "Born charges in e, as means over directions: Y +3.67, Al1 +3.02 (principal values +2.83, +2.83 and +3.39), Al2 +2.68 (principal values +2.50, +2.50 and +3.04), O −2.09 (principal values −2.27, −2.08 and −1.92)."]}, "run_times": {"this_calculation": ["Our DFT code, PBEsol single point (80 atoms, 3×3×3 k-mesh): 13 s on 4 vCPUs (AMD EPYC).", "Our DFT code, PBEsol DFPT permittivity and Born charges with their ground state (80 atoms, 3×3×3 k-mesh, 3×3×3 k-mesh for the density and further k-points of its own for the field's response): 27 s on 16 vCPUs (AMD EPYC).", "Together these used 8.1 vCPU-minutes."]}}